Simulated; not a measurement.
{"formula": "K2Sc2SnSe6", "space_group": "C2/m", "property": "effective masses", "method": {"name": "r²SCAN+rVV10 without spin–orbit coupling or phonons, as the bare bands' conductivity masses, averaged over each edge's carriers at 300 K", "program": "The DFT code and BoltzTraP2 26.3.1", "known_error": "In our tests against HSE06 with spin–orbit coupling, r²SCAN's mean masses were 8% off for the electrons of 12 semiconductors and 13% off for the holes of nine, which were mostly too light."}, "notes": ["A carrier's mass is the harmonic mean over directions.", "The distance to the next band is the least at one k-point, among the states within 0.1 eV of the edge.", "Spin–orbit coupling on its heavy atoms can change the masses markedly.", "Coordinates of k are in the reciprocal axes of the conventional cell.", "The remaining notes are on the crystal's structure and ground state.", "With spin–orbit coupling a gap in r²SCAN+rVV10 is usually too narrow, so it needn't be nearer the real one than the gap without."], "caution": "The crystal's structure or ground state is in some doubt; see the notes after the results.", "structure": {"cell": {"a": 6.756, "b": 11.768, "c": 8.071, "beta": 106.41}, "sites": [["K", "4g", 0, 0.1671, 0], ["Sc", "4h", 0, 0.3315, 0.5], ["Sn", "2c", 0, 0, 0.5], ["Se", "4i", 0.2656, 0, 0.3058], ["Se", "8j", 0.2339, 0.1652, 0.6966]], "relaxed_in": "r²SCAN+rVV10", "starting_structure": "a calculated one from the Alexandria database"}, "values": {"electron_mass_mₑ": 0.66, "electron_masses_by_direction_mₑ": {"along a": 0.42, "along b": 0.47, "normal to the ab plane": 14}, "electron_density_of_states_mass_mₑ": 1.8, "effective_density_of_conduction_states_at_300_K_per_cm3": 5.9e+19, "conduction_bottom_at": "near k = (0.33, 1, −0.2)", "distance_to_the_next_conduction_band_eV": 1.38, "hole_mass_mₑ": 0.89, "hole_masses_by_direction_mₑ": {"along b": 0.51, "along a": 0.75, "normal to the ab plane": 20}, "hole_density_of_states_mass_mₑ": 2.0, "effective_density_of_valence_states_at_300_K_per_cm3": 7.3e+19, "valence_top_at": "Γ", "distance_to_the_next_valence_band_eV": 0.0}, "ground_state": {"method": "r²SCAN+rVV10", "program": "dft", "energy_above_hull_meV_per_atom": 18, "magnetic_order": "none"}, "notes_on_the_results": {"notes": ["The remaining notes are on the crystal's structure and ground state.", "At its size, the gap in r²SCAN+rVV10 is typically 20 to 40% too narrow, by our tests, and can be under half the real one."]}, "run_times": {"this_property": ["r²SCAN+rVV10 single point with band energies, 6 runs (11 atoms, 80 k-points): from 6 s (bands at 55 k-points) to 34 s (bands at 320 k-points) on 16 vCPUs, summing to 2.1 min.", "r²SCAN+rVV10 single point with band energies (11 atoms, 80 k-points, bands at 1 k-point): 16 s on 4 vCPUs (Intel Xeon).", "BoltzTraP2, band interpolation and Boltzmann transport (11 atoms, 4 bands, 622 irreducible k-points): 26 s on 4 vCPUs (AMD EPYC).", "Together these used 37 vCPU-minutes."]}}